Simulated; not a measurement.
{"formula": "HgInUBr6", "space_group": "P-31c", "property": "band gap", "method": {"name": "HSE06, without phonons or spin–orbit coupling", "program": "dft", "known_error": "We have no test on such magnets, and in our tests on four magnetic dioxides of actinides HSE06 missed the measured gap by 0.3 eV on average."}, "notes": ["Whether the gap is direct is judged in the zone of the magnetic cell, which is twice as large as the crystal's primitive cell and folds its bands.", "Spin–orbit coupling, which is left out, splits a partly filled f shell, and may change this gap markedly.", "The remaining notes are on the crystal's structure and ground state.", "The ground state's moments on uranium are the spins alone, without the orbital moments that spin–orbit coupling brings. The real moments on uranium, and their order, may be quite different, or they may vanish.", "r²SCAN+U can choose the wrong magnetic order, or give one to a crystal that really has none."], "caution": "The crystal's structure or ground state is in some doubt; see the notes after the results.", "structure": {"cell": {"a": 8.022, "c": 13.757}, "sites": [["Hg", "2b", 0, 0, 0], ["In", "2c", "1/3", "2/3", 0.25], ["U", "2d", "2/3", "1/3", 0.25], ["Br", "12i", 0.0494, 0.3974, 0.6372]], "relaxed_in": "r²SCAN+U (U = 1 eV on uranium)", "starting_structure": "a calculated one from the Alexandria database"}, "values": {"band_gap_eV": 1.34, "gap_type": "direct", "least_direct_gap_eV": 1.34, "band_gap_with_spin_orbit_eV": null, "sizes_of_the_largest_moments_within_atomic_spheres_μB": {"U": 1.23}}, "ground_state": {"method": "r²SCAN+U", "program": "dft", "energy_above_hull_meV_per_atom": 195, "band_gap_eV": 0.77, "band_gap_with_spin_orbit_eV": 0.69, "magnetic_order": "antiferromagnetic"}, "notes_on_the_results": {"notes": ["HSE06 with spin–orbit coupling isn't set up here for magnets. The change that the coupling makes in r²SCAN+U would leave a gap of 1.25 eV, but what it does to this partly filled shell there needn't hold in HSE06.", "The remaining notes are on the crystal's structure and ground state.", "The ground state's band edges weren't searched for again with spin–orbit coupling, so its gap with that may be too wide."]}, "run_times": {"this_property": ["HSE06 single point with band energies, 2 runs (36 atoms, 4 k-points, bands at 6 k-points, spin-polarised): 2.4 to 2.9 h each on 32 vCPUs (Intel Xeon).", "PBEsol+U single point, 2 runs (36 atoms, 2 k-points, spin-polarised): 58 s to 16 min each on 4 vCPUs (Intel Xeon).", "PBEsol+U search for the lowest filling of the orbitals (36 atoms, 2 k-points, spin-polarised, light settings): 9.2 min on 16 vCPUs (Intel Xeon).", "HSE06 single point with band energies, with its SCF unconverged (36 atoms, 4 k-points, bands at 6 k-points, spin-polarised): 10 min on 32 vCPUs (Intel Xeon).", "Together these used 180 vCPU-hours."]}}